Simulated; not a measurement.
{"formula": "C4H12F3FeN2O4S", "space_group": "P-1", "property": "electric field gradients and quadrupole couplings", "method": {"name": "r²SCAN+rVV10", "program": "dft", "known_error": "In our tests on 74 crystals, none a known magnet or with a U, 83 quadrupole couplings lay typically 10% from the measured ones, but small ones can be far off, and in four salts with nearly degenerate d orbitals Fe's Mössbauer splittings were mostly 1.6 to 3 times too large."}, "notes": ["The gradients are for atoms at rest. Vzz is the tensor's principal value of largest size. A coupling is the size of eQVzz/h, for the isotope's tabulated quadrupole moment Q (Stone, IAEA, INDC(NDS)-0833, 2021). A site's number counts its element's sites in the structure's order.", "The gradients are those of the magnetic state, whose order, uneven filling of the orbitals or slight distortion can give a site a gradient or an asymmetry that the structure's symmetry forbids. Where it makes a site's atoms differ, the largest is given. An NQR line leaves out the hyperfine field of that order, which would split it.", "Our tests had no ²H, and no ¹⁴N in a molecule. Where water or a CH₃, NH₃ or NH₄ group turns, a measured coupling is an average, and can be far smaller.", "The remaining notes are on the crystal's structure and ground state.", "Without a U, the gap in r²SCAN+rVV10 of a compound with moments on an open d shell can be several times too narrow.", "r²SCAN+rVV10 can choose the wrong magnetic order, or give one to a crystal that really has none."], "caution": "Some of these results are doubtful; see the notes after them.", "structure": {"cell": {"a": 7.308, "b": 8.35, "c": 8.479, "alpha": 70.79, "beta": 73.2, "gamma": 69.27}, "sites": [["N", "2i", 0.0776, 0.1496, 0.4329], ["N", "2i", 0.3009, 0.5149, 0.9928], ["H", "2i", 0.0882, 0.1761, 0.3033], ["H", "2i", 0.137, 0.8452, 0.3425], ["H", "2i", 0.1319, 0.2374, 0.4556], ["H", "2i", 0.1581, 0.5939, 0.9824], ["H", "2i", 0.2217, 0.6977, 0.5288], ["H", "2i", 0.2103, 0.9527, 0.6265], ["H", "2i", 0.2484, 0.4578, 0.2593], ["H", "2i", 0.3074, 0.3871, 1.0011], ["H", "2i", 0.3178, 0.6542, 0.1499], ["H", "2i", 0.3589, 0.9606, 0.4167], ["H", "2i", 0.402, 0.5732, 0.7281], ["H", "2i", 0.4102, 0.7243, 0.8311], ["Fe", "1a", 0, 0, 0], ["Fe", "1d", 0.5, 0, 0], ["C", "2i", 0.1339, 0.8309, 0.4754], ["C", "2i", 0.2103, 0.968, 0.4942], ["C", "2i", 0.3476, 0.5168, 0.1518], ["C", "2i", 0.4386, 0.5854, 0.8382], ["O", "2i", 0.0916, 0.1658, 0.7845], ["O", "2i", 0.1095, 0.4509, 0.7845], ["O", "2i", 0.2747, 0.3258, 0.5397], ["O", "2i", 0.4054, 0.1983, 0.7985], ["S", "2i", 0.2187, 0.2907, 0.7256], ["F", "2i", 0.0461, 0.8323, 0.876], ["F", "2i", 0.2726, 0.9109, 0.0417], ["F", "2i", 0.3543, 0.1572, 0.14]], "relaxed_in": "r²SCAN+rVV10", "starting_structure": "a measured one from the Crystallography Open Database"}, "values": {"sites": {"N1": {"Vzz_1e21_V_per_m2": -2.07, "asymmetry": 0.89, "Vzz_axis": "at 32° to the line to its nearest atom, an H", "isotope": "14N", "quadrupole_coupling_size_MHz": 1.02, "highest_NQR_line_MHz": 0.996}, "N2": {"Vzz_1e21_V_per_m2": -2.15, "asymmetry": 0.88, "Vzz_axis": "at 31° to the line to its nearest atom, an H", "isotope": "14N", "quadrupole_coupling_size_MHz": 1.06, "highest_NQR_line_MHz": 1.03}, "H1": {"Vzz_1e21_V_per_m2": 2.78, "asymmetry": 0.04, "isotope": "2H", "quadrupole_coupling_size_MHz": 0.192, "highest_NQR_line_MHz": 0.146}, "H2": {"Vzz_1e21_V_per_m2": 2.66, "asymmetry": 0.05, "isotope": "2H", "quadrupole_coupling_size_MHz": 0.184, "highest_NQR_line_MHz": 0.14}, "H3": {"Vzz_1e21_V_per_m2": 2.59, "asymmetry": 0.02, "isotope": "2H", "quadrupole_coupling_size_MHz": 0.179, "highest_NQR_line_MHz": 0.135}, "H4": {"Vzz_1e21_V_per_m2": 2.85, "asymmetry": 0.04, "isotope": "2H", "quadrupole_coupling_size_MHz": 0.197, "highest_NQR_line_MHz": 0.149}, "H5": {"Vzz_1e21_V_per_m2": 2.71, "asymmetry": 0.05, "isotope": "2H", "quadrupole_coupling_size_MHz": 0.188, "highest_NQR_line_MHz": 0.143}, "H6": {"Vzz_1e21_V_per_m2": 2.63, "asymmetry": 0.07, "isotope": "2H", "quadrupole_coupling_size_MHz": 0.182, "highest_NQR_line_MHz": 0.14}, "H7": {"Vzz_1e21_V_per_m2": 2.78, "asymmetry": 0.05, "isotope": "2H", "quadrupole_coupling_size_MHz": 0.192, "highest_NQR_line_MHz": 0.147}, "H8": {"Vzz_1e21_V_per_m2": 2.78, "asymmetry": 0.03, "isotope": "2H", "quadrupole_coupling_size_MHz": 0.192, "highest_NQR_line_MHz": 0.146}, "H9": {"Vzz_1e21_V_per_m2": 2.64, "asymmetry": 0.07, "isotope": "2H", "quadrupole_coupling_size_MHz": 0.182, "highest_NQR_line_MHz": 0.14}, "H10": {"Vzz_1e21_V_per_m2": 2.68, "asymmetry": 0.06, "isotope": "2H", "quadrupole_coupling_size_MHz": 0.185, "highest_NQR_line_MHz": 0.142}, "H11": {"Vzz_1e21_V_per_m2": 2.78, "asymmetry": 0.04, "isotope": "2H", "quadrupole_coupling_size_MHz": 0.192, "highest_NQR_line_MHz": 0.146}, "H12": {"Vzz_1e21_V_per_m2": 2.67, "asymmetry": 0.07, "isotope": "2H", "quadrupole_coupling_size_MHz": 0.184, "highest_NQR_line_MHz": 0.141}, "Fe1": {"Vzz_1e21_V_per_m2": -5.01, "asymmetry": 0.79}, "Fe2": {"Vzz_1e21_V_per_m2": -6.5, "asymmetry": 0.29}, "C1": {"Vzz_1e21_V_per_m2": 3.85, "asymmetry": 0.34}, "C2": {"Vzz_1e21_V_per_m2": 4.02, "asymmetry": 0.44}, "C3": {"Vzz_1e21_V_per_m2": 3.89, "asymmetry": 0.39}, "C4": {"Vzz_1e21_V_per_m2": 3.81, "asymmetry": 0.32}, "O1": {"Vzz_1e21_V_per_m2": 14.2, "asymmetry": 0.17, "isotope": "17O", "quadrupole_coupling_size_MHz": 8.79, "highest_NQR_line_MHz": 2.62}, "O2": {"Vzz_1e21_V_per_m2": 12.9, "asymmetry": 0.05, "isotope": "17O", "quadrupole_coupling_size_MHz": 7.99, "highest_NQR_line_MHz": 2.4}, "O3": {"Vzz_1e21_V_per_m2": 13.0, "asymmetry": 0.15, "isotope": "17O", "quadrupole_coupling_size_MHz": 8.03, "highest_NQR_line_MHz": 2.4}, "O4": {"Vzz_1e21_V_per_m2": 14.3, "asymmetry": 0.23, "isotope": "17O", "quadrupole_coupling_size_MHz": 8.87, "highest_NQR_line_MHz": 2.63}, "S": {"Vzz_1e21_V_per_m2": 3.26, "asymmetry": 0.95, "isotope": "33S", "quadrupole_coupling_size_MHz": 5.47, "highest_NQR_line_MHz": 3.12}, "F1": {"Vzz_1e21_V_per_m2": 6.3, "asymmetry": 0.35}, "F2": {"Vzz_1e21_V_per_m2": 9.41, "asymmetry": 0.35}, "F3": {"Vzz_1e21_V_per_m2": 5.97, "asymmetry": 0.25}}}, "ground_state": {"method": "r²SCAN+rVV10", "program": "dft", "energy_above_hull_meV_per_atom": 128, "magnetic_order": "ferrimagnetic"}, "notes_on_the_results": {"notes": ["By Löwdin's projections, N1's p orbital along the axis of Vzz holds 1.41 electrons, and the two across it 1.27 each on average; N2's p orbital along the axis of Vzz holds 1.41 electrons, and the two across it 1.27 each on average. These counts move charge from anions to cations, so they compare only between sites with like neighbours, and to about 0.03 electron. In our tests an imbalance of under 0.2 electron followed the gradient poorly.", "Where the asymmetry is near 1, Vzz's sign and axis say little.", "The remaining notes are on the crystal's structure and ground state.", "Its opposed Fe moments are equal, as in an antiferromagnet, and it counts as ferrimagnetic only because no symmetry relates their sites."]}, "run_times": {"this_property": ["r²SCAN+rVV10 single point with electric field gradients (54 atoms, 100 k-points, spin-polarised): 85 s on 16 vCPUs (AMD EPYC).", "r²SCAN+rVV10 single point (54 atoms, 100 k-points, spin-polarised): 1.8 min on 16 vCPUs (AMD EPYC).", "Together these used 51 vCPU-minutes."]}}